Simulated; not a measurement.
{"formula": "YBiO3", "space_group": "R3c", "property": "point defect", "of": {"defect": "O vacancy"}, "method": {"name": "DD-RSH-CAM supercell at one k-point, with the atoms held where r²SCAN left them after a search in PBEsol, and corrected for its size", "program": "VASP 6.6.1, with our DFT code for the band gap and the permittivities, and pydefect 0.10.1 for the correction", "known_error": "Seven anion vacancies' levels were 0.2 eV from measured ones on average."}, "notes": ["Charges from +2 to −4 were calculated, in a supercell of 60 atoms whose images lie 10.5 Å apart. There, at one mean-value k-point, away from Γ, VASP relaxed 17 defect structures with PBEsol, and then, with r²SCAN, the best at each charge that the defect held. A relaxation stops, often at its first step in the second functional, once it is predicted to gain under 4 meV more in the first or 8 meV in the second, and that gain is counted. One that runs out of steps may have up to 50 meV left. The size correction (after Kumagai and Oba) uses a static permittivity of 21 to 26 by axis.", "VASP then ran DD-RSH-CAM on seven of the defect's structures and on the perfect cell, with the atoms held. Those are the states that were stable in r²SCAN or might become so, and the hybrid hasn't tested any other charge. The valence-band top is the perfect cell's highest level, moved by r²SCAN's step from its k-point to the true top, and the gap of 5.1 eV is DD-RSH-CAM's by our DFT code. These values leave out spin–orbit coupling, which narrows the ground state's gap by 0.46 eV. DD-RSH-CAM's share of exact exchange falls from 100% at short range to 20% at long range, which is the inverse of the crystal's electronic permittivity, and is half way between at 0.4 Å.", "Only the nearest neighbours are listed, so longer bonds may be left out.", "In our tests on nine oxides of Zn, Cd or main-group metals, DD-RSH-CAM's gap was always wider than the measured one, by 0.7 eV on average. So this gap may be too wide, and levels may lie nearer one edge or both than is given.", "The remaining notes are on the crystal's structure and ground state.", "With spin–orbit coupling a gap in r²SCAN is usually too narrow, so it needn't be nearer the real one than the gap without."], "caution": "Some of these results are doubtful; see the notes after them.", "structure": {"cell": {"a": 6.055, "c": 15.025}, "sites": [["Y", "6a", 0, 0, 0], ["Bi", "6a", 0, 0, 0.2119], ["O", "18b", 0.0464, 0.2907, 0.1118]], "relaxed_in": "r²SCAN", "starting_structure": "a calculated one from the Materials Project"}, "values": {"host_band_gap_eV": 5.06, "stable_charges": [2, 0], "further_charges_may_be_stable": true, "transition_levels": [{"charges": "+2/0", "above_valence_band_eV": 2.89, "below_conduction_band_eV": 2.17}]}, "ground_state": {"method": "r²SCAN", "program": "our DFT code", "energy_above_hull_meV_per_atom": 65, "magnetic_order": "none"}, "notes_on_the_results": {"notes": ["The study in r²SCAN has these doubts. A charge more negative than −2 would be unusual for this defect, and isn't counted. Whether a charge more negative than 0 is stable isn't known, since that turns on an energy that this method can't give. The hybrid ran only on its structures, so a level beside a charge of −4 isn't settled here either.", "As the Fermi level rises through the gap, the defect's charge seems to go from +2 to 0, then −4. (+2/0) lies 2.89 eV above the valence-band top and 2.17 eV below the conduction-band bottom. It takes more than one electron at once (negative U), and there the charge +1 lies 0.18 eV higher. (0/−4) isn't settled, and came out 3.45 eV above the valence-band top and 1.61 eV below the conduction-band bottom. It takes more than one electron at once (negative U), and there the charge −1 lies 0.28 eV higher, −2 lies 0.05 eV higher and −3 lies 0.09 eV higher.", "Counting from the valence-band top, the study from r²SCAN's energies, in HSE06's gap of 4.3 eV, has (+2/0) at 2.51 eV; (0/−4) at 3.05 eV. That puts (+2/0) 1.79 eV and (0/−4) 1.25 eV below HSE06's conduction-band bottom. Not all of that study's levels are settled.", "At a charge of +2, its 2 nearest Y (at first 2.22 to 2.35 Å away) move about 0.2 Å outwards, and its 2 nearest Bi (at first 2.22 to 2.64 Å away) move by up to 0.3 Å outwards. At a charge of 0, its 2 nearest Y (at first 2.22 to 2.35 Å away) move about 0.15 Å outwards, and its 2 nearest Bi (at first 2.22 to 2.64 Å away) move by up to 0.3 Å inwards. At a charge of −4, one Bi atom nearby moves 1.4 Å towards the site, and then has 1 Bi at 2.92 Å, 4 Y at 3.09 to 3.62 Å and 6 O at 3.29 to 3.49 Å.", "At a charge of −3, DD-RSH-CAM leaves a force of 1.1 eV/Å, net of any in the perfect cell, on an atom of a localised state that misses being stable by 0.09 eV, so that state might gain up to some tenths of an eV by relaxing.", "At a charge of −4 the defect has more electrons than its kind usually holds. The extra electrons may be trapped on the host's atoms beside it, and no run shows whether they would be lower if trapped far away.", "The remaining notes are on the crystal's structure and ground state.", "Another structure of this formula, one built by analogy in space group C2/c, lies 14 meV per atom below the crystal.", "Without spin–orbit coupling, a wide gap in r²SCAN of an oxide of Bi is typically within about 10% of the measured edge of absorption."]}, "run_times": {"this_property": ["Our DFT code, r²SCAN DFPT permittivity and Born charges with their ground state (10 atoms, 4×4×4 k-mesh, further k-points of its own for the field's response): 30 s on 4 vCPUs (AMD EPYC).", "Our DFT code, RPA@r²SCAN dielectric matrix at one q-point with its ground state (10 atoms, 4 k-points, 663 empty bands, 150 eV screening cutoff): 12 s on 16 vCPUs (AMD EPYC).", "Our DFT code, DD-RSH-CAM single point (10 atoms, 3×3×3 k-mesh): 17 s on 16 vCPUs (AMD EPYC).", "Our DFT code, DD-RSH-CAM's screened stand-in single point with band energies (10 atoms, 3×3×3 k-mesh, bands at 4 k-points): 48 s on 16 vCPUs (AMD EPYC).", "Our DFT code, r²SCAN single point (10 atoms, 4×4×4 k-mesh): 9 s on 4 vCPUs (Intel Xeon Platinum 8488C).", "Our DFT code, HSE06 single point with band energies (10 atoms, 3×3×3 k-mesh, bands at 4 k-points): 24 s on 16 vCPUs (AMD EPYC).", "Our DFT code, r²SCAN single point with band energies (10 atoms, 5×5×5 k-mesh, bands at 4 k-points): 8 s on 4 vCPUs (AMD EPYC).", "Our DFT code, r²SCAN DFPT Γ-point phonons, permittivity and Born charges with their ground state (10 atoms, 4×4×4 k-mesh, further k-points of its own for the field's response): 20 s on 16 vCPUs (AMD EPYC).", "pydefect, finite-size charge corrections, 26 runs: 2 to 4 s each on 4 vCPUs, summing to 61 s.", "Its runs, timed or not, include those on the perfect crystal, and the semilocal search for the defect's structures."]}}